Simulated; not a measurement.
{"formula": "C4H12BKO12Sr", "space_group": "P1", "property": "Bader charges", "method": {"name": "r²SCAN+rVV10, with Bader's analysis of the density", "program": "our DFT code", "known_error": "In our tests on over 100 crystals, our DFT code's and VASP's mean charges of an element differed by 0.01 e in the median, and by about 0.3 e at most, in perchlorates, where our DFT code's match a calculation with all the electrons."}, "notes": ["Sites are numbered by element in the order of the structure's list, and are given only where an element's atoms differ by 0.05 e or more.", "A Bader charge is not an oxidation state: in a salt it's usually smaller, and in an alloy it also counts how the atoms share the space.", "Our own script averages the atoms' charges, and gives any maximum of the density on a bond between two like atoms of a non-metal or metalloid to those atoms.", "The remaining notes are on the crystal's structure and ground state.", "The gap in r²SCAN+rVV10 is typically 20 to 30% too narrow, by our tests."], "values": {"mean_charges_e": {"K": 0.89, "Sr": 1.71, "H": 0.53, "B": 2.42, "C": 1.12, "O": -1.32}, "charges_of_unlike_sites_e": {"H1": 0.07, "H2": 0.64, "H3": 0.62, "H4": 0.62, "H5": 0.59, "H6": 0.63, "H7": 0.62, "H8": 0.62, "H9": 0.61, "H10": 0.1, "H11": 0.63, "H12": 0.61, "C1": 1.72, "C2": 1.7, "C3": 0.52, "C4": 0.53, "O1": -1.28, "O2": -1.25, "O3": -1.31, "O4": -1.3, "O5": -1.29, "O6": -1.24, "O7": -1.44, "O8": -1.3, "O9": -1.25, "O10": -1.36, "O11": -1.47, "O12": -1.36}, "mean_basin_volumes_Å3": {"K": 19.6, "Sr": 16.4, "H": 2.4, "B": 1.2, "C": 5.5, "O": 16.1}}, "structure": {"cell": {"a": 6.381, "b": 6.748, "c": 7.044, "alpha": 83.58, "beta": 73.29, "gamma": 75.94}, "sites": [["K", "1a", -0.0043, 0.0019, -0.0025], ["Sr", "1a", 0.3028, 0.4438, 0.1847], ["H", "1a", 0.0132, 0.7061, 0.723], ["H", "1a", 0.1225, 0.8542, 0.4184], ["H", "1a", 0.2246, 0.1017, 0.549], ["H", "1a", 0.3685, 0.89, 0.5892], ["H", "1a", 0.4797, 0.0238, 0.0085], ["H", "1a", 0.5181, 0.8896, 0.1905], ["H", "1a", 0.5756, 0.2024, 0.6861], ["H", "1a", 0.6183, 0.6329, 0.3975], ["H", "1a", 0.7045, 0.0041, 0.5832], ["H", "1a", 0.8285, 0.3869, 0.6942], ["H", "1a", 0.8387, 0.2712, 0.38], ["H", "1a", 0.9215, 0.7571, 0.4285], ["B", "1a", 0.8024, 0.483, 0.1463], ["C", "1a", 0.2039, 0.4005, 0.7325], ["C", "1a", 0.6, 0.6684, 0.7767], ["C", "1a", 0.7867, 0.4923, 0.8132], ["C", "1a", 0.9961, 0.5669, 0.8162], ["O", "1a", 0.0595, 0.7856, 0.3379], ["O", "1a", 0.2167, 0.9588, 0.5815], ["O", "1a", 0.2436, 0.3643, 0.5529], ["O", "1a", 0.3172, 0.3051, 0.848], ["O", "1a", 0.4233, 0.7201, 0.9099], ["O", "1a", 0.5025, 0.0314, 0.1371], ["O", "1a", 0.6008, 0.6102, 0.2695], ["O", "1a", 0.6402, 0.7533, 0.602], ["O", "1a", 0.7252, 0.1364, 0.6064], ["O", "1a", 0.7283, 0.3906, 0.9996], ["O", "1a", 0.9269, 0.3315, 0.2596], ["O", "1a", 0.9632, 0.6026, 0.0165]], "relaxed_in": "r²SCAN+rVV10", "starting_structure": "a measured one from the Crystallography Open Database"}, "ground_state": {"method": "r²SCAN+rVV10", "program": "our DFT code", "energy_above_hull_meV_per_atom": 69, "magnetic_order": "none"}, "run_times": {"this_property": ["Our DFT code, r²SCAN+rVV10 single point with Bader charges (31 atoms, 140 k-points): 32 s on 16 vCPUs (AMD EPYC)."]}}